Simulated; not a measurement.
{"formula": "VRhPt6", "space_group": "P4/mmm", "property": "electric field gradients and quadrupole couplings", "method": {"name": "r²SCAN", "program": "dft", "known_error": "These runs use the DFT code's usual PAW data, as the ground state did."}, "notes": ["The gradients are for atoms at rest. Vzz is the tensor's principal value of largest size. A coupling is the size of eQVzz/h, for the isotope's tabulated quadrupole moment Q (Stone, IAEA, INDC(NDS)-0833, 2021). A site's number counts its element's sites in the structure's order.", "Spin–orbit coupling is left out, which can move the gradients at and beside Pt. In our tests it moved some heavy elements' by next to nothing, and Bi's in Bi₂Se₃ by over half.", "The gradients are those of the magnetic state, whose order, uneven filling of the orbitals or slight distortion can give a site a gradient or an asymmetry that the structure's symmetry forbids. Where it makes a site's atoms differ, the largest is given. An NQR line leaves out the hyperfine field of that order, which would split it.", "The remaining notes are on the crystal's structure and ground state.", "r²SCAN can give a metal moments that are too large, or that the real one lacks, and can choose the wrong order."], "caution": "Some of these results are doubtful; see the notes after them.", "structure": {"cell": {"a": 3.894, "c": 7.82}, "sites": [["V", "1a", 0, 0, 0], ["Rh", "1b", 0, 0, 0.5], ["Pt", "1c", 0.5, 0.5, 0], ["Pt", "1d", 0.5, 0.5, 0.5], ["Pt", "4i", 0, 0.5, 0.2441]], "relaxed_in": "r²SCAN", "starting_structure": "a calculated one from the Alexandria database"}, "values": {"sites": {"V": {"Vzz_1e21_V_per_m2": -0.88, "asymmetry": 0.0, "isotope": "51V", "quadrupole_coupling_size_MHz": 1.11, "highest_NQR_line_MHz": 0.238}, "Rh": {"Vzz_1e21_V_per_m2": -2.38, "asymmetry": 0.0}, "Pt1": {"Vzz_1e21_V_per_m2": -5.91, "asymmetry": 0.0, "Vzz_axis": "along c"}, "Pt2": {"Vzz_1e21_V_per_m2": 2.41, "asymmetry": 0.0, "Vzz_axis": "along c"}, "Pt3": {"Vzz_1e21_V_per_m2": 0.73, "asymmetry": 0.18, "Vzz_axis": "along c"}}}, "ground_state": {"method": "r²SCAN", "program": "dft", "energy_above_hull_meV_per_atom": 47, "magnetic_order": "antiferromagnetic"}, "notes_on_the_results": {"notes": ["At Pt2, a coarser mesh of k-points changes the gradient by 5%.", "At Pt3, a coarser mesh of k-points changes the gradient by 12%.", "By Löwdin's projections in the DFT code, Pt1's d orbitals hold 8.92 electrons, and dxy + dx²−y² − (dxz + dyz)/2 − dz² is +0.05, with z along the axis of Vzz; Pt2's d orbitals hold 8.92 electrons, and dxy + dx²−y² − (dxz + dyz)/2 − dz² is +0.02, with z along the axis of Vzz; Pt3's d orbitals hold 8.92 electrons, and dxy + dx²−y² − (dxz + dyz)/2 − dz² is −0.02, with z along the axis of Vzz. These counts move charge from anions to cations, so they compare only between sites with like neighbours, and to about 0.03 electron. A positive imbalance makes Vzz more positive, but uneven p orbitals, which aren't counted, often outweigh it.", "The gradient at Pt1, Pt2 and Pt3 is what is left of large parts that cancel.", "At V and Rh, a coarser mesh of k-points may change the gradient by up to a quarter, or by 0.04 × 10²¹ V/m² where it is small.", "We haven't compared a gradient at Pt1, Pt2 and Pt3 with measurement, so the known error doesn't cover it."]}, "run_times": {"this_property": ["r²SCAN single point with electric field gradients (16 atoms, 768 k-points, spin-polarised): 2.5 min on 16 vCPUs (Intel Xeon).", "r²SCAN single point with electric field gradients on a coarser k-mesh as a check (16 atoms, 392 k-points, spin-polarised): 2.6 min on 4 vCPUs (Intel Xeon).", "r²SCAN single point (16 atoms, 392 k-points, spin-polarised): 2.4 min on 16 vCPUs (Intel Xeon).", "Together these used 88 vCPU-minutes."]}}